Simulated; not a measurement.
{"formula": "YVO4", "space_group": "Cmcm", "property": "point defect", "of": {"defect": "Co on Y's site"}, "method": {"name": "HSE06 supercell at one k-point, with the atoms held where r²SCAN left them after a search in PBEsol, and corrected for its size", "program": "VASP 6.6.1, with our DFT code for the band gap and the permittivities, and pydefect 0.10.1 for the correction", "known_error": "Twelve levels of V to Ni in five semiconductors, none an oxide or halide, lay 0.2 eV too near the valence band on average and up to 0.75."}, "notes": ["Charges from +2 to −2 were calculated, in a supercell of 72 atoms whose images lie 9.7 Å apart. There, at one mean-value k-point, away from Γ, VASP relaxed 27 defect structures with PBEsol, and then, with r²SCAN, the best at each charge that the defect held. A relaxation stops, often at its first step in the second functional, once it is predicted to gain under 4 meV more in the first or 8 meV in the second, and that gain is counted. One that runs out of steps may have up to 50 meV left. The size correction (after Kumagai and Oba) uses a static permittivity of 9.8 to 16.8 by axis.", "VASP then ran HSE06 on five of the defect's structures and on the perfect cell, with the atoms held. Those are the states that were stable in r²SCAN or might become so, with any other spin that lay lowest in PBEsol but that neither of the two could hold, and the hybrid hasn't tested any other charge. The valence-band top is the perfect cell's highest level, moved by r²SCAN's step from its k-point to the true top, and the gap of 4.9 eV is HSE06's by our DFT code.", "An electron that might trap itself beside it wasn't sought. Only the nearest neighbours are listed, so longer bonds may be left out.", "The remaining notes are on the crystal's structure and ground state.", "In our tests on thirteen oxides of pentavalent V, the gap in r²SCAN was from 13% narrower than the measured one to 30% wider, and more often wider."], "caution": "Some of these results are doubtful; see the notes after them.", "values": {"host_band_gap_eV": 4.88, "stable_charges": [2, 1, 0, -1], "transition_levels": [{"charges": "+2/+1", "above_valence_band_eV": 0.1, "below_conduction_band_eV": 4.78}, {"charges": "+1/0", "above_valence_band_eV": 0.34, "below_conduction_band_eV": 4.54}, {"charges": "0/-1", "above_valence_band_eV": 1.97, "below_conduction_band_eV": 2.91}]}, "structure": {"cell": {"a": 5.781, "b": 8.639, "c": 7.165}, "sites": [["Y", "4a", 0, 0, 0], ["V", "4c", 0, 0.3648, 0.25], ["O", "8f", 0, 0.2555, 0.0582], ["O", "8g", 0.2452, 0.9757, 0.25]], "relaxed_in": "r²SCAN", "starting_structure": "a calculated one from the Open Quantum Materials Database"}, "ground_state": {"method": "r²SCAN", "program": "our DFT code", "energy_above_hull_meV_per_atom": 97, "magnetic_order": "none"}, "notes_on_the_results": {"notes": ["As the Fermi level rises through the gap, the defect's charge goes from +2 to +1, then 0, then −1. (+2/+1) lies 0.10 eV above the valence-band top and 4.78 eV below the conduction-band bottom. (+1/0) lies 0.34 eV above the valence-band top and 4.54 eV below the conduction-band bottom. (0/−1) lies 1.97 eV above the valence-band top and 2.91 eV below the conduction-band bottom.", "Counting from the valence-band top, the study from r²SCAN's energies, in the same gap, has (+2/+1) at 0.65 eV; (+1/0) at 1.19 eV; (0/−1) at 2.36 eV; (−1/−2) at 4.60 eV.", "At a charge of 0, with four unpaired electrons and 82% of the atoms' spin on one Co, it has 6 O at 1.87 to 2.17 Å, where Y had 6 O at 2.25 to 2.29 Å. At a charge of +1, with one unpaired electron and 76% of the atoms' spin on one Co, it has 6 O at 1.84 to 1.97 Å, where Y had 6 O at 2.25 to 2.29 Å. At a charge of −1, with three unpaired electrons and 93% of the atoms' spin on one Co, it has 6 O at 1.97 to 2.21 Å, where Y had 6 O at 2.25 to 2.29 Å. At a charge of +2, with two unpaired electrons and 61% of the atoms' spin on one Co, it has 6 O at 1.78 to 1.96 Å, where Y had 6 O at 2.25 to 2.29 Å.", "At a charge of −2, HSE06 leaves a force of 2.7 eV/Å, net of any in the perfect cell, on an atom of a localised state that misses being stable by 0.15 eV, so that state might gain up to some tenths of an eV by relaxing.", "Where Co has a partly filled d or f shell, its levels are less sure, since its structures and spins come from semilocal functionals, and a hybrid too can misplace such a shell. That near the valence-band top, and at so high a charge, (+2/+1) may not lie in the gap at all, given the error of the correction for the cell's size.", "In r²SCAN another spin lay about as low at a charge of +1. The hybrid may not have been run with that spin, so such a charge may be more stable than it seems here.", "In the study in r²SCAN, the last hole at a charge of +2 is bound hardly more deeply, if at all, than one that traps itself in the perfect crystal, which gains 0.57 eV with its self-interaction avoided. So it may belong or pass to the host, and that charge may not be stable. In such a compound of V, HSE06's gap may be too wide as well as too narrow, and the levels' depths err with it.", "The remaining notes are on the crystal's structure and ground state.", "The crystal lies 97 meV per atom above another structure of this formula, a measured one (COD 9009764) in space group I4_1/amd."]}, "run_times": {"this_property": ["Our DFT code, r²SCAN single point (12 atoms, 48 k-points): 8 s on 4 vCPUs (Intel Xeon).", "Our DFT code, HSE06 single point with band energies (12 atoms, 32 k-points, bands at 1 k-point): 20 s on 16 vCPUs (AMD EPYC).", "Our DFT code, r²SCAN single point with band energies (12 atoms, 120 k-points, bands at 4 k-points): 14 s on 4 vCPUs (Intel Xeon).", "Our DFT code, r²SCAN DFPT Γ-point phonons, permittivity and Born charges with their ground state (12 atoms, 48 k-points, further k-points of its own for the field's response): 18 s on 16 vCPUs (AMD EPYC).", "pydefect, finite-size charge corrections, 33 runs: 2 to 4 s each on 4 vCPUs, summing to 96 s.", "Its runs, timed or not, include those on the perfect crystal, and the semilocal search for the defect's structures."]}}